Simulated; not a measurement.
{"formula": "Y2Ti4Al3C3", "space_group": "C2/c", "property": "electric field gradients and quadrupole couplings", "method": {"name": "r²SCAN", "program": "dft", "known_error": "In our tests on 74 crystals, 83 quadrupole couplings of various elements lay typically 10% from the measured ones, and within 25% four times in five, though small ones can be far off."}, "notes": ["The gradients are for atoms at rest. Vzz is the tensor's principal value of largest size. A coupling is the size of eQVzz/h, for the isotope's tabulated quadrupole moment Q (Stone, IAEA, INDC(NDS)-0833, 2021). A site's number counts its element's sites in the structure's order."], "values": {"sites": {"Y": {"Vzz_1e21_V_per_m2": 4.34, "asymmetry": 0.29}, "Ti1": {"Vzz_1e21_V_per_m2": 1.78, "asymmetry": 0.26, "isotope": "49Ti", "quadrupole_coupling_size_MHz": 10.6, "highest_NQR_line_MHz": 2.27}, "Ti2": {"Vzz_1e21_V_per_m2": 1.75, "asymmetry": 0.29, "isotope": "49Ti", "quadrupole_coupling_size_MHz": 10.5, "highest_NQR_line_MHz": 2.22}, "Al1": {"Vzz_1e21_V_per_m2": -2.84, "asymmetry": 0.0, "Vzz_axis": "at 89° to its shortest bond (to Al)", "isotope": "27Al", "quadrupole_coupling_size_MHz": 10.1, "highest_NQR_line_MHz": 3.02}, "Al2": {"Vzz_1e21_V_per_m2": -2.9, "asymmetry": 0.02, "Vzz_axis": "at 90° to its shortest bond (to Al)", "isotope": "27Al", "quadrupole_coupling_size_MHz": 10.3, "highest_NQR_line_MHz": 3.08}, "C1": {"Vzz_1e21_V_per_m2": 1.1, "asymmetry": 0.38}, "C2": {"Vzz_1e21_V_per_m2": -0.72, "asymmetry": 0.53}}}, "structure": {"cell": {"a": 9.614, "b": 5.56, "c": 14.356, "beta": 103.1}, "sites": [["Y", "8f", 0.0424, 0.0815, 0.8848], ["Ti", "8f", 0.1085, 0.4072, 0.0762], ["Ti", "8f", 0.2291, 0.4207, 0.4238], ["Al", "4e", 0, 0.4234, 0.25], ["Al", "8f", 0.2466, 0.162, 0.2502], ["C", "4c", 0.25, 0.25, 0], ["C", "8f", 0.0885, 0.2654, 0.5001]], "relaxed_in": "r²SCAN", "starting_structure": "a calculated one from the Open Quantum Materials Database"}, "ground_state": {"method": "r²SCAN", "program": "dft", "energy_above_hull_meV_per_atom": 16, "magnetic_order": "none"}, "notes_on_the_results": {"notes": ["By Löwdin's projections, Al1's p orbital along the axis of Vzz holds 1.05 electrons, and the two across it 0.77 each on average; Al2's p orbital along the axis of Vzz holds 1.05 electrons, and the two across it 0.77 each on average. These counts move charge from anions to cations, so they compare only between sites with like neighbours, and to about 0.03 electron. In our tests such counts followed large changes of a gradient, but not always those of about 10%.", "At Y, Ti1, Ti2, C1 and C2, a coarser mesh of k-points may change the gradient by up to a quarter, or by 0.04 × 10²¹ V/m² where it is small."]}, "run_times": {"this_property": ["r²SCAN single point with electric field gradients, 2 runs (24 atoms): 18 s (243 k-points) and 36 s (576 k-points) on 16 vCPUs (AMD EPYC).", "r²SCAN single point (24 atoms, 243 k-points): 29 s on 16 vCPUs (AMD EPYC).", "Together these used 22 vCPU-minutes."]}}